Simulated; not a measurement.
{"formula": "KY(TeO3)2", "space_group": "Pnma", "property": "an insulator's quasiparticle gap, with spin–orbit coupling", "method": {"name": "G₀W₀ with spin–orbit coupling, starting from the crystal as relaxed in r²SCAN", "program": "dft", "run_in": "G₀W₀ with spin–orbit coupling", "as_run": ["G₀W₀ from r²SCAN, by the DFT code, on the structure that r²SCAN relaxed in the DFT code, with the screening's full dependence on frequency and without phonons. Each band edge is then moved as spin–orbit coupling moves it in r²SCAN."], "by_quantity": ["band gap, least direct gap: G₀W₀ from r²SCAN, plus r²SCAN's shift by spin–orbit coupling"], "in_general": "One step of many-body perturbation theory corrects the band edges, usually r²SCAN's. With elements beyond Ni, each then moves as spin–orbit coupling moves it in r²SCAN. Excitons and phonons are left out. On 23 heavy-atom crystals it missed measured gaps by 0.2 eV on average and 0.9 at worst, mostly too wide. Beyond those, CsF's was 0.8 too narrow. Copper's filled d levels make gaps about 1 eV too narrow, probably partly because our basis is incomplete. The DFT code calculates the quasiparticle levels, and r²SCAN's with and without the coupling. Our own scripts extrapolate the first in plane waves and k-points, interpolate them onto the crystal's denser bands, and add the coupling's effect.", "caveats": ["No parameter was fitted to measurement, but r²SCAN is G₀W₀'s usual start here because it came nearest to measured gaps in tests, which may have included this crystal."]}, "notes": ["G₀W₀ from r²SCAN, by the DFT code, on the structure that r²SCAN relaxed in the DFT code, with the screening's full dependence on frequency and without phonons. Each band edge is then moved as spin–orbit coupling moves it in r²SCAN."], "structure": {"cell": {"a": 13.617, "b": 6.013, "c": 8.601}, "sites": [["K", "4c", 0.1277, 0.25, 0.002], ["Y", "4c", 0.4086, 0.25, 0.7882], ["Te", "4c", 0.1975, 0.25, 0.5055], ["Te", "4c", 0.4205, 0.25, 0.2205], ["O", "4c", 0.3318, 0.25, 0.5534], ["O", "4c", 0.4791, 0.25, 0.0242], ["O", "8d", 0.0099, 0.5135, 0.8065], ["O", "8d", 0.2012, 0.0106, 0.368]], "relaxed_in": "r²SCAN", "starting_structure": "a measured one from the Crystallography Open Database"}, "values": {"band_gap_by_G₀W₀_plus_r²SCAN's_shift_by_spin–orbit_coupling_in_eV": 5.29, "least_direct_gap_by_G₀W₀_plus_r²SCAN's_shift_by_spin–orbit_coupling_in_eV": 5.29, "excess_of_the_least_direct_gap_over_the_band_gap_by_G₀W₀_plus_r²SCAN's_shift_by_spin–orbit_coupling_in_eV": 0}, "notes_on_the_results": {"notes": ["Band gap in G₀W₀, with spin–orbit coupling: 5.29 eV, direct, at Γ. Without the coupling the band gap is 5.30 eV. The steps and the error that follow are of that gap.", "In r²SCAN, G₀W₀'s two edge states lie 3.45 eV apart. With bare exact exchange in place of r²SCAN's exchange and correlation they would lie 10.9 eV apart, so screening takes back 5.6 eV. The quasiparticles' weights Z are 0.78 at the top and 0.82 at the bottom.", "Convergence: 8 k-points, with the screening and the empty bands cut off at 100 eV, give an unconverged 4.97 eV. Extrapolating the mesh, from 4 and 8 points, changes that by −0.01 eV. Extrapolating the basis, by runs with harder PAW files and cutoffs of up to 260 eV on a coarser mesh, and by a remainder that is fitted to higher cutoffs in small cells, changes it by +0.33 eV. The numerical error is about ±0.07 eV, mostly from the basis."], "on_the_method": {"caveats": ["The numerical error is about ±0.07 eV, mostly from the basis."], "uncertainty_of_the_calculation": {"band gap": "0.07 eV"}}}, "run_times": {"this_calculation": ["G₀W₀@r²SCAN quasiparticle energies with their ground state, 2 runs (40 atoms): 32 s (4 k-points, 1,775 bands, 100 eV screening cutoff) and 83 s (2 k-points, 1,897 bands, 105 eV screening cutoff) on 16 vCPUs (AMD EPYC).", "G₀W₀@r²SCAN quasiparticle energies with their ground state, 3 runs (40 atoms): from 41 s (8 k-points, 1,775 bands, 100 eV screening cutoff) to 4.8 min (2 k-points, 6,880 bands, 260 eV screening cutoff) on 60 vCPUs (AMD EPYC), summing to 6.5 min.", "G₀W₀@r²SCAN quasiparticle energies with their ground state (40 atoms, 2 k-points, 1,775 bands, 100 eV screening cutoff): 84 s on 4 vCPUs (AMD EPYC).", "r²SCAN single point with band energies (40 atoms, 18 k-points, bands at 2 k-points): 25 s on 4 vCPUs (AMD EPYC).", "r²SCAN+SOC single point with band energies (40 atoms, 18 k-points, with a search for the band edges over many further k-points): 50 s on 16 vCPUs (AMD EPYC).", "Together these used 7.4 vCPU-hours."]}}